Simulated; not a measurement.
{"title": "Selective deposition: the packing of a layer of triazole [1,2,4-triazole] on amorphous Al₂O₃ with 7.2 OH per nm²", "series": [{"series": "Selective deposition: a layer of triazole [1,2,4-triazole] on each surface", "what_changes": "the surface"}, {"series": "Selective deposition: a layer of each inhibitor on amorphous Al₂O₃ with 7.2 OH per nm²", "what_changes": "the inhibitor"}], "layer": "a layer of C₂H₂N₃ from triazole, held by N–Al bonds, in place of some of the face's OH", "equation": "triazole + OH* → C₂H₂N₃* + H₂O", "notation": "A star marks what is bound to the surface.", "method": {"slab": "The slab was cut from a glass that the learned potential PET-MAD-S 1.6 quenched from the melt, and that r²SCAN+rVV10 relaxed to zero stress. Its lower part is held, and carries three split water molecules. That potential placed the water, and annealed the slab, and r²SCAN+rVV10 then chose among several forms. For this record DFT relaxed all but the 52 held atoms of the slab's 111 (Al₃₆H₁₄O₆₁), in a periodic cell of 10.36 by 10.70 Å at 90° (1.11 nm²) that is 30 Å high.", "dft": "Plane-wave PAW DFT, with a cutoff of 540 eV (around which the plane waves fade out), the Γ point alone, Gaussian smearing of 0.01 eV and a dipole correction. Each gas is one molecule in a box, at the same cutoff. Structures were converged on r²SCAN+rVV10's own forces, nearly always to 0.04 eV/Å, and to 0.1 unless a doubt says otherwise, by our optimiser, in which a learned potential only chooses the next point. Each energy is then a single point with a search for lower electronic states, magnetic ones included. The values in HSE06-D3(BJ), optB88-vdW, rev-vdW-DF2 and ωB97M-V are such single points on r²SCAN+rVV10's structures, and not those methods' own minima or saddles.", "form": "Its form is the product of a first reaction on the clean face: condensation of its N–H with the face's O–H group. Our rule on r²SCAN+rVV10's rates picked it as the likeliest to last, of the forms that were calculated.", "search": "Molecules were added one at a time, from 333 starts in all, which the potential PET-MAD (PET-MAD-S 1.6, learned from r²SCAN without spin), with D3(BJ) added, relaxed and ranked. In that search each took the lowest site that was left, and the earlier ones kept theirs, though DFT may have preferred other sites at each coverage. The best were also annealed from 450 K with a second learned potential. At each listed coverage DFT took a few steps from the best few of each search, and relaxed the lowest. A lower packing may exist."}, "known_errors": ["This method's transition states missed our check against measurements: r²SCAN+rVV10 put 18 of 19, mostly of small molecules on silicon and metals, lower against the gas than experiments do, and was off by 0.38 eV on average (76% of their mean size, or 3.7 decades in a rate at 250 °C), and rev-vdW-DF2 by 0.30 eV (59%). A second check judged r²SCAN+rVV10's mean errors by pass marks that we fixed beforehand. Its measurements are mostly of small molecules, and its desorptions mostly of weakly bound ones, near 200 K. The 55 free-energy barriers to desorption from metals were 22% off, mostly too high, which passes, but is no better than guessing one value for all (rev-vdW-DF2 was 30% off, mostly too low, and misses). Without Au and Ag r²SCAN+rVV10's error is 32%, which would miss. The 31 on bare oxides and graphite were 18% off, which passes (rev-vdW-DF2 was 29% off, and misses). The 20 prefactors of desorption were 1.5 decades off, mostly too high, which only just passes, but is no better than guessing one value for all. The 16 free-energy barriers to a first reaction on metals were 26% off, mostly too low, which misses (rev-vdW-DF2 was 26% off, mostly too low, and misses). The 14 free-energy barriers to a layer's decomposition on metals were 51% off, mostly too high, which misses, and is no better than guessing one value for all (rev-vdW-DF2 was 50% off, and misses). The worst was four times too high, in a perfect layer that left its fragments no free site, and 3 more layers gave no value. The 10 chances that a precursor reacts at a collision were 4.2 decades off, too high in 8, which misses, and is no better than guessing one value for all (rev-vdW-DF2 was 4.0 decades off, too high in 8, and misses). About half of those references are our estimates from the dose that saturates a face, whereas the calculation is for its best site. The 12 chances that H₂ or CH₄ reacts at a collision with a metal were 1.6 decades off, too high in 12, which passes (rev-vdW-DF2 was 1.0 decades off, too high in 10, and passes). The 43 full layers' densities were 27% off, which misses. On metals the outcome was right for 42 of 43 molecules that react on heating, and 18 of 27 that leave whole, which misses. Another 5 of its slowest cases hadn't ended. No rate was checked for a precursor of Mo, Ru or Hf, on a native oxide, or for any precursor on a layer.", "Of 30 random early layers that were searched again, twice as hard and from another seed, 28 (nine on conductors) were compared in r²SCAN+rVV10, as the other two had since been given another form. The full layer's count changed in 10 (36%), by one molecule in seven and by two in three, so its density is rough. At the same coverage the mean energy of adding moved by 0.05 eV on average (4% of its mean size), either way. The first molecule's moved by over 0.1 eV in five, and by 0.69 eV (32%) at most.", "This is one patch of 1.1 nm² of one glass, whose sites differ from each other and from other patches'.", "Every molecule takes one form, that of the first on the clean face, and counts only if it lies about as close to the face as that. Later reactions, such as further bonds to the face or cross-links, are left out, as are the barriers to adding each molecule. The cell holds a whole number of molecules, so the density comes in steps of 0.90 per nm². A real layer has disorder and gaps that so small a cell can't show.", "Energies are electronic ones, extrapolated to no smearing, with no zero-point, thermal or entropy terms and no spin–orbit coupling. They hold for this slab and coverage, and the slab's size wasn't varied for this case.", "These are calculated steps on ideal slabs, and no forecast of whether or where a film grows, even where the methods agree. A rule that we built on such steps called 22 of 50 published cases of selective deposition rightly (44%), where always saying “no selectivity” gets 25.", "The Al₂O₃ slab isn't in its lowest form. The values here count from the slab as it was prepared, unless they say otherwise."], "doubts": ["Some of these results are doubtful; see the notes after them."], "coverages": {"about": "An energy of adding is the equation's, for each molecule that was added since the row before, and is negative where that is favourable. Heights are those of each molecule's top atom above the clean face's four highest heavy atoms. The hidden share and the widest opening (a circle's diameter) are of the molecules' van der Waals spheres, seen from straight above. The spacing is the mean distance to the nearest molecule's foot. Charges are Bader's, for each molecule's largest fragment. All but the energies are r²SCAN+rVV10's.", "in_order": [{"molecules": 0, "per_nm2": 0.0, "protons_on_the_face": {"O–H": 8}, "dipole_e_Å": -0.24, "levels_from_the_vacuum_eV": {"highest_filled": -6.73, "lowest_empty": -2.13}}, {"molecules": 1, "per_nm2": 0.9, "energy_of_adding_eV": {"r²SCAN+rVV10": -0.58, "rev-vdW-DF2": -0.54, "optB88-vdW": -0.6, "HSE06-D3(BJ)": -0.68, "ωB97M-V": -0.63}, "bonds_to_the_face": {"N–Al": {"for_each_molecule": 1.0, "mean_Å": 1.96}}, "hydrogen_bonds": {"its N–H to the face's O": {"for_each_molecule": 1.0, "mean_Å": 1.59}}, "formulas_after_protons_moved": {"C₂H₃N₃": 1}, "heights_Å": [2.3], "spacing_Å": 10.4, "hidden_share": 0.17, "widest_opening_Å": 9.0, "charge_e": -0.04, "protons_on_the_face": {"O–H": 6}, "dipole_e_Å": -0.1, "levels_from_the_vacuum_eV": {"highest_filled": -6.55, "lowest_empty": -1.92}}, {"molecules": 2, "per_nm2": 1.8, "bonds_to_the_face": {"N–Al": {"for_each_molecule": 1.5, "mean_Å": 1.97}}, "hydrogen_bonds": {"its N–H to the face's O": {"for_each_molecule": 0.5, "mean_Å": 1.55}}, "formulas_after_protons_moved": {"C₂H₃N₃": 1, "C₂H₂N₃": 1}, "heights_Å": [1.2, 2.2], "spacing_Å": 3.2, "hidden_share": 0.38, "widest_opening_Å": 6.7, "charge_e": -0.46, "protons_on_the_face": {"O–H": 5}, "dipole_e_Å": -0.23, "levels_from_the_vacuum_eV": {"highest_filled": -6.77, "lowest_empty": -2.11}}, {"molecules": 3, "per_nm2": 2.7, "is": "the full layer", "bonds_to_the_face": {"N–Al": {"for_each_molecule": 1.3, "mean_Å": 1.97}}, "hydrogen_bonds": {"its N–H to the face's O": {"for_each_molecule": 0.3, "mean_Å": 1.56}, "the face's O–H to its N": {"for_each_molecule": 0.3, "mean_Å": 1.71}}, "formulas_after_protons_moved": {"C₂H₃N₃": 1, "C₂H₂N₃": 2}, "heights_Å": [1.2, 2.2, 2.6], "spacing_Å": 4.0, "hidden_share": 0.54, "widest_opening_Å": 5.4, "charge_e": -0.58, "protons_on_the_face": {"O–H": 4}, "dipole_e_Å": -0.59, "levels_from_the_vacuum_eV": {"highest_filled": -7.1, "lowest_empty": -2.68}}, {"molecules": 4, "per_nm2": 3.6, "is": "one more than the full layer", "bonds_to_the_face": {"N–Al": {"for_each_molecule": 1.2, "mean_Å": 1.96}}, "hydrogen_bonds": {"the face's O–H to its N": {"for_each_molecule": 0.8, "mean_Å": 1.77}, "its N–H to the face's O": {"for_each_molecule": 0.2, "mean_Å": 1.57}}, "formulas_after_protons_moved": {"C₂H₃N₃": 1, "C₂H₂N₃": 3}, "heights_Å": [1.1, 2.1, 2.3, 2.6], "spacing_Å": 3.6, "hidden_share": 0.7, "widest_opening_Å": 3.1, "charge_e": -0.63, "protons_on_the_face": {"O–H": 3}, "dipole_e_Å": -0.85, "levels_from_the_vacuum_eV": {"highest_filled": -7.49, "lowest_empty": -3.11}}]}, "full_layer": {"criterion": "By our own criterion the layer is full once further molecules would each gain over 0.6 eV less than the first, on average. That includes 0.1 eV, as its first molecule lies deeper than in the separate calculation on the clean face. The rest is the least limit that we use.", "molecules": 3, "per_nm2": 2.7, "count_by_each_method_among_the_listed_coverages": {"r²SCAN+rVV10": 3, "rev-vdW-DF2": 3, "optB88-vdW": 3, "HSE06-D3(BJ)": 3, "ωB97M-V": 3}}, "values": [{"quantity": "the energy of adding the first molecule", "eV": {"r²SCAN+rVV10": -0.58, "rev-vdW-DF2": -0.54, "optB88-vdW": -0.6, "HSE06-D3(BJ)": -0.68, "ωB97M-V": -0.63}, "agreement": "The slab's 5 methods with dispersion agree on the sign, and span 0.14 eV, or 24% of r²SCAN+rVV10's value."}, {"quantity": "the mean energy of adding a molecule, up to the full layer", "eV": {"r²SCAN+rVV10": -0.47, "rev-vdW-DF2": -0.45, "optB88-vdW": -0.52, "HSE06-D3(BJ)": -0.57, "ωB97M-V": -0.52}, "agreement": "The slab's 5 methods with dispersion agree on the sign, and span 0.12 eV, or 26% of r²SCAN+rVV10's value."}], "structure": {"about": "The full layer as r²SCAN+rVV10 relaxed it, in Å, without the hydrogens on carbon. The vacuum lies along +z.", "cell_in_the_plane": [[10.36, 0.0], [-0.07, 10.7]], "molecules": ["C 12.57 2.43 18.03; N 11.73 1.96 18.95; C 10.55 2.04 18.34; N 10.61 2.54 17.10; N 11.93 2.78 16.92", "C 6.86 2.82 17.51; N 5.88 2.04 17.98; C 6.21 0.84 17.49; N 7.32 0.86 16.76; N 7.75 2.16 16.77", "C 2.99 7.68 17.88; N 2.99 8.29 19.06; C 3.10 9.59 18.71; N 3.17 9.79 17.40; N 3.10 8.53 16.85"], "atoms_of_the_face_that_they_are_bonded_to": "Al 2.86 8.38 14.91; Al 9.29 2.60 15.65; Al 8.17 10.33 15.50; H 1.98 3.23 16.03"}, "notes_on_the_results": {"doubts": ["The layer that we call full hides 54% of the face, not counting the face's own groups, and has an opening 5.4 Å wide. Molecules in another form might fill that.", "A proton moved as the first molecule relaxed, so that its energy is that of C₂H₃N₃, and not quite its equation's.", "Its first molecule's energy is -0.58 eV in r²SCAN+rVV10, where the separate calculation of its reactions on the clean face gave +0.06, at another site or in another pose or cell."]}, "run_times": ["search for a layer's packing with the learned potential PET-MAD and D3(BJ), 6 runs (118 to 153 atoms): 570 to 834 s each on 32 vCPUs (AMD EPYC).", "r²SCAN+rVV10 relaxation, with the learned potential PET-MAD choosing the steps, 4 runs (111 to 121 atoms): 24 to 142 s each on 16 vCPUs (AMD EPYC, Intel Xeon).", "r²SCAN+rVV10 single point, with a search for lower electronic states, 8 runs (111 to 136 atoms): 44 to 106 s each on 16 vCPUs (AMD EPYC, Intel Xeon).", "anneals by molecular dynamics, and relaxations with a learned potential, and not DFT, 5 runs (116 to 136 atoms): 160 to 227 s each on one shared H100.", "r²SCAN+rVV10 start of a relaxation, with the learned potential PET-MAD choosing the steps, 25 runs (116 to 136 atoms): 30 to 142 s each on 16 vCPUs (AMD EPYC, Intel Xeon).", "r²SCAN+rVV10 relaxation of a molecule in the DFT code, with the learned potential PET-MAD choosing the steps, 2 runs (3 to 8 atoms): 20 to 25 s each on 8 vCPUs (AMD EPYC, Intel Xeon).", "r²SCAN+rVV10 single point of a molecule in the DFT code, with a search for lower electronic states, 2 runs (3 to 8 atoms): 21 to 31 s each on 8 vCPUs (AMD EPYC, Intel Xeon).", "search for a layer's weakest molecule with the learned potential PET-MAD and D3(BJ) (132 atoms): 122 s on 16 vCPUs (AMD EPYC).", "rev-vdW-DF2 single point, with a search for lower electronic states, 6 runs (111 to 131 atoms): 30 to 51 s each on 16 vCPUs (AMD EPYC, Intel Xeon).", "optB88-vdW single point, with a search for lower electronic states, 6 runs (111 to 131 atoms): 28 to 124 s each on 16 vCPUs (AMD EPYC, Intel Xeon).", "HSE06-D3(BJ) single point, with a search for lower electronic states (111 atoms): 16 s on one H200.", "ωB97M-V single point, with a search for lower electronic states (111 atoms): 22 s on one H200.", "HSE06-D3(BJ) single point, with a search for lower electronic states, 5 runs (116 to 131 atoms): 125 to 269 s each on 16 vCPUs (AMD EPYC, Intel Xeon).", "ωB97M-V single point, with a search for lower electronic states, 5 runs (116 to 131 atoms): 383 to 1,297 s each on 16 vCPUs (AMD EPYC, Intel Xeon).", "rev-vdW-DF2 single point of a molecule in the DFT code, with a search for lower electronic states, 2 runs (3 to 8 atoms): 16 to 25 s each on 8 vCPUs (AMD EPYC, Intel Xeon).", "optB88-vdW single point of a molecule in the DFT code, with a search for lower electronic states, 2 runs (3 to 8 atoms): 15 to 22 s each on 8 vCPUs (AMD EPYC, Intel Xeon).", "HSE06-D3(BJ) single point of a molecule in the DFT code, with a search for lower electronic states, 2 runs (3 to 8 atoms): 16 to 29 s each on 8 vCPUs (AMD EPYC, Intel Xeon).", "ωB97M-V single point of a molecule in the DFT code, with a search for lower electronic states, 2 runs (3 to 8 atoms): 46 to 78 s each on 8 vCPUs (AMD EPYC, Intel Xeon)."]}